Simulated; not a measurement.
{"formula": "C24H38N4NiO4P2S4", "space_group": "P-1", "property": "band gap and magnetic moments under pressure", "method": {"name": "r²SCAN+rVV10, from cells of slightly less and more volume with the shape and atoms relaxed, at 0 K", "program": "dft", "known_error": "In our tests of r²SCAN on nine mostly stiff crystals without moments, the gap's dE/d ln V was on average 1.0 eV from the measured one and its dE/dP 7 meV per GPa, though a soft crystal's error per GPa can be many times that, and those tests say nothing of a magnet's slopes."}, "notes": ["Its molecules, chains or layers are only weakly bound to one another, so the modulus, and any slope per GPa, is rough.", "The remaining notes are on the crystal's structure and ground state.", "Without a U, the gap in r²SCAN+rVV10 of a compound with moments on an open d shell can be several times too narrow.", "r²SCAN+rVV10 can choose the wrong magnetic order, or give one to a crystal that really has none."], "caution": "Some of these results are doubtful; see the notes after them.", "structure": {"cell": {"a": 8.47, "b": 8.676, "c": 11.058, "alpha": 88.52, "beta": 81.5, "gamma": 89.47}, "sites": [["N", "2i", 0.1298, 0.1625, 0.8877], ["N", "2i", 0.4756, 0.4397, 0.5402], ["H", "2i", -0.0062, 0.7806, 0.5235], ["H", "2i", 0.0322, 0.6642, 0.0616], ["H", "2i", 0.0145, 0.6964, 0.3772], ["H", "2i", 0.1038, 0.53, 0.7898], ["H", "2i", 0.1468, 0.6427, 0.4805], ["H", "2i", 0.1585, 0.4763, 0.2395], ["H", "2i", 0.1971, 0.9797, 0.5654], ["H", "2i", 0.2752, 0.8226, 0.3182], ["H", "2i", 0.2878, 0.2973, 0.0846], ["H", "2i", 0.3053, 0.0049, 0.8274], ["H", "2i", 0.3079, 0.5949, 0.6211], ["H", "2i", 0.3329, 0.4798, 0.3098], ["H", "2i", 0.3589, 0.8511, 0.5233], ["H", "2i", 0.3352, 0.5611, 0.1609], ["H", "2i", 0.3546, 0.0336, 0.4477], ["H", "2i", 0.4507, 0.1803, 0.6689], ["H", "2i", 0.4251, 0.6209, 0.9148], ["H", "2i", 0.4333, 0.7142, 0.7694], ["H", "2i", 0.4558, 0.8224, 0.8999], ["Ni", "1a", 0, 0, 0], ["C", "2i", 0.0761, 0.307, 0.878], ["C", "2i", 0.0792, 0.7388, 0.4477], ["C", "2i", 0.1516, 0.414, 0.7946], ["C", "2i", 0.1922, 0.8658, 0.3956], ["C", "2i", 0.2644, 0.1218, 0.8152], ["C", "2i", 0.2812, 0.9378, 0.4888], ["C", "2i", 0.2871, 0.3696, 0.7149], ["C", "2i", 0.2883, 0.4668, 0.223], ["C", "2i", 0.3388, 0.3126, 0.169], ["C", "2i", 0.3455, 0.2198, 0.7277], ["C", "2i", 0.3581, 0.4784, 0.6214], ["C", "2i", 0.4828, 0.7129, 0.8551], ["P", "2i", 0.1469, 0.0737, 0.22], ["O", "2i", 0.0934, 0.9851, 0.3461], ["O", "2i", 0.2723, 0.1931, 0.2577], ["S", "2i", 0.0425, 0.8178, 0.8293], ["S", "2i", 0.2462, 0.9346, 0.0894]], "relaxed_in": "r²SCAN+rVV10", "starting_structure": "a measured one from the Crystallography Open Database"}, "values": {"gap_slope_with_pressure_meV_per_GPa": 0.2, "gap_slope_with_log_volume_eV": 0.0, "least_direct_gap_slope_with_log_volume_eV": -0.02, "log_moment_slope_with_log_volume": null, "hydrostatic_bulk_modulus_GPa": 9.5}, "ground_state": {"method": "r²SCAN+rVV10", "program": "dft", "energy_above_hull_meV_per_atom": 173, "band_gap_eV": 0.96, "magnetic_order": "ferromagnetic", "kind_of_order_is_decided_in_this_method": false}, "notes_on_the_results": {"notes": ["With 2% less and more volume (steps of 0.02 in ln V), and the shape and atoms relaxed, in the same magnetic order, the pressure changes by +0.20 and −0.17 GPa, which is a bulk modulus of 9.5 GPa. Each 1% of volume changes a by 0.61%, b by 0.23% and c by 0.19%, and the angles too.", "The r²SCAN+rVV10 gap changes by 0 meV when squeezed and by 0 meV when stretched, so dE/d ln V is 0.00 eV and dE/dP is 0.2 meV per GPa.", "The least direct gap changes by 0 meV when squeezed and by −1 meV when stretched, so its dE/d ln V is −0.02 eV and its dE/dP is 2.2 meV per GPa.", "The moments are too weak for a slope, at 0.030 μB per atom. From the squeezed cell to the stretched one, the integral of the spin density's size is 0.030, 0.030 and 0.030 μB per atom.", "A slope of under 1 eV in the volume is within the method's error, so even its sign is unsure.", "The remaining notes are on the crystal's structure and ground state.", "The magnetic order is undecided, since the lowest states are too close to rank with confidence. The spins lie 8.5 Å or more apart and hardly couple, so they would be paramagnetic at all but the lowest temperatures."]}, "run_times": {"this_property": ["r²SCAN+rVV10 relaxation in a fixed cell, 11 runs (77 atoms, 54 k-points, spin-polarised): from 69 s (1 step) to 8.3 min (10 steps) on 16 vCPUs (Intel Xeon), summing to 53 min.", "r²SCAN+rVV10 single point with band energies, 3 runs (77 atoms, 54 k-points, spin-polarised): from 75 s (bands at 28 k-points) to 92 s (bands at 27 k-points) on 16 vCPUs (Intel Xeon), summing to 4.1 min.", "Together these used 15 vCPU-hours."]}}